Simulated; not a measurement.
{"material": "an amorphous solid of 67.5% SiO₂, 32.5% Na₂O by moles", "nominal_atomic_percent": {"Na": 21.67, "O": 55.83, "Si": 22.5}, "how_its_cells_were_made": "The learned potential PET-MAD-S 1.6 cooled 6 melts of about 102 atoms (starting temperature 3400 to 4200 K) at 75 to 93 K/ps, with its pressure corrected to DFT's, to 45% of their starting temperature, and then to 300 K in a few ps. VASP, in r²SCAN+rVV10 without spin, then relaxed each glass's atoms and volume at 0 K. Springs kept the hot anions from pairing. So fast a quench leaves more disorder than a real glass has, and the composition may really crystallise or unmix.", "cell": "Number 1 of 6. One cell's values scatter about the glass's.", "atoms_in_the_cell": {"Na": 22, "O": 57, "Si": 23}, "structure": {"method": "A learned potential's quench, last relaxed in r²SCAN+rVV10 by our DFT code.", "cubic_cell_side_angstrom": 11.379, "positions_angstrom": {"Na": [[10.47, 4.62, 8.48], [2.42, 6.71, 7.22], [6.93, 2.55, 3.81], [6.64, 0.33, 6.3], [4.39, 0.13, 2.6], [1.8, 3.2, 8.88], [5.66, 2.27, 10.8], [6.76, 10.3, 9.09], [7.02, 5.11, 1.57], [4.13, 5.49, 4.5], [9.7, 8.1, 2.27], [1.99, 7.27, 2.27], [2.71, 5.0, 10.84], [6.96, 4.71, 6.33], [10.5, 0.02, 10.93], [11.27, 8.42, 7.52], [8.94, 2.22, 7.01], [1.04, 0.36, 8.12], [1.87, 1.96, 2.69], [2.72, 8.62, 4.44], [0.3, 6.72, 10.82], [1.87, 10.02, 0.54]], "O": [[9.18, 4.58, 6.5], [5.27, 7.97, 0.78], [4.48, 4.04, 6.4], [10.78, 9.53, 3.99], [7.52, 6.87, 9.49], [10.69, 10.66, 8.69], [10.91, 9.96, 1.32], [1.96, 8.86, 7.76], [7.43, 2.95, 1.23], [8.65, 9.08, 8.75], [4.19, 7.34, 3.14], [5.39, 0.14, 10.26], [5.69, 5.64, 8.04], [9.43, 4.55, 1.93], [9.64, 9.71, 6.4], [8.23, 9.61, 4.0], [6.53, 4.85, 3.94], [6.18, 9.67, 5.5], [10.96, 6.5, 5.89], [5.77, 9.5, 2.86], [1.07, 4.29, 6.06], [6.5, 0.38, 3.95], [2.01, 6.43, 4.86], [11.18, 2.54, 7.61], [9.41, 2.11, 2.85], [0.36, 4.31, 10.34], [2.83, 10.72, 6.05], [0.92, 1.8, 11.06], [3.67, 9.51, 10.7], [9.94, 2.59, 0.25], [4.84, 7.32, 9.78], [6.13, 7.0, 5.34], [0.52, 3.77, 1.54], [8.65, 7.08, 7.08], [3.1, 5.05, 8.57], [4.06, 8.41, 6.32], [1.9, 1.77, 6.41], [11.35, 4.95, 3.79], [9.52, 0.38, 4.81], [1.74, 9.62, 2.76], [0.15, 0.48, 3.07], [5.13, 3.11, 8.49], [6.87, 7.17, 2.72], [4.22, 10.27, 8.25], [4.43, 1.27, 6.63], [2.88, 0.7, 1.09], [2.72, 0.43, 9.83], [6.19, 8.21, 7.72], [2.74, 7.18, 0.09], [11.26, 6.47, 1.63], [10.25, 6.91, 9.15], [11.19, 2.36, 4.84], [6.73, 2.53, 6.32], [3.32, 1.29, 4.18], [8.21, 0.13, 7.82], [3.34, 2.87, 10.86], [8.62, 6.47, 4.59]], "Si": [[9.54, 10.12, 4.85], [5.68, 8.31, 6.18], [0.57, 2.74, 6.24], [7.06, 6.33, 4.13], [5.27, 2.62, 6.88], [8.85, 7.46, 8.67], [4.46, 4.55, 8.01], [8.97, 3.0, 1.52], [9.37, 6.07, 6.02], [10.99, 5.03, 2.21], [0.71, 5.57, 5.09], [9.33, 10.39, 7.94], [0.1, 3.18, 0.03], [10.41, 1.35, 3.86], [3.21, 9.59, 7.18], [4.06, 10.84, 9.8], [4.05, 7.96, 11.06], [3.12, 0.94, 5.68], [0.27, 10.21, 2.71], [6.69, 10.21, 4.0], [6.06, 7.01, 8.81], [5.42, 7.97, 2.4], [2.59, 1.51, 11.14]]}}, "density": {"method": "The volume that VASP's r²SCAN+rVV10 gave after the learned potential's quench.", "known_error": "It was 4% from the measured density (root mean square) in 45 oxide glasses and dense films.", "g_per_cm3": 2.33}, "thermal_conductivity": {"method": "Calculated by the harmonic theory of Allen and Feldman, in r²SCAN+rVV10 without spin, by our plane-wave PAW DFT code. That relaxed the cell's atoms again at its volume, to 0.003 eV/Å, and found its force constants by perturbation theory, at 500 eV and Γ. They were interpolated to 4×4×4 wavevectors, with the long-ranged forces of the Born charges. A mode's diffusivity sums its couplings to the others by the heat flux, and we gave that sum's delta function a Gaussian's standard deviation of 1.1 meV, which is four spacings of the lower half of the modes. The modes have Bose–Einstein statistics, and the structure is frozen at every temperature. Anharmonicity, the long free paths of sound waves, any electrons' heat and a film's interfaces are left out.", "known_error": "It usually reads low, and it failed its check on films. For about 55 bulk oxide glasses at room temperature, it gave a median 0.8 of the measured value, and 0.65 to 1.1 for eight in ten. About a quarter of those were measured as diffusivities, which we multiplied by our own heat capacities. For 19 oxide and nitride films the median was 0.8 too, but that range was 0.5 to 1.6, and it predicted the changes between one laboratory's films no better than assuming none. In–Zn and In–Ga–Zn oxides read 0.45 to 0.75, and no oxide of Hf or Zr could be checked. Other temperatures are nearly unchecked, and the cold values can be much lower still, as Si₃N₄'s was at 100 K.", "at_300_k_w_per_m_k": 0.705, "along_x_y_and_z_at_300_k_w_per_m_k": [0.693, 0.75, 0.672], "by_temperature_w_per_m_k": {"100 K": 0.405, "150 K": 0.531, "200 K": 0.611, "250 K": 0.665, "300 K": 0.705, "400 K": 0.759, "500 K": 0.793, "600 K": 0.815}}, "dielectric_response": {"method": "Perturbation theory in r²SCAN+rVV10 by our DFT code, on a shifted 2×2×2 mesh, with the ions' part from the harmonic modes at Γ. One soft mode can dominate that part in a cell.", "known_error": "These weren't themselves checked against measurements. In 356 oxide cells both constants were a median 2% above those of a method in VASP, whose static constant erred by about 25% against measured oxides. That one was 1.6 to 1.8 times too high for five of nine films with much La or Zr, and only 0.4 to 0.6 of the four highest measured constants, those of Nb₂O₅, SrTa₂O₆, LaLuO₃ and a bismuth borate.", "electronic_dielectric_constant": 2.18, "static_dielectric_constant": 5.72, "mean_born_charges_e": {"Na": 1.04, "O": -1.57, "Si": 2.9}}, "run_times": ["r²SCAN+rVV10 relaxation, perturbation theory with a field and Allen–Feldman sums in our DFT code (102 atoms): 482 s on 16 vCPUs (AMD EPYC)."]}